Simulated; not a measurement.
{"formula": "CuPtCrO6", "space_group": "C2/c", "property": "orbital make-up of the electronic states", "method": {"name": "r²SCAN+U (U = 3 eV on Cu and 1 eV on Cr), with Löwdin's projections of the states", "program": "our DFT code", "known_error": "In our tests on eleven compounds of Cr to Ni, VASP's U, which acts on other orbitals than our DFT code's, gave the d states 1 to 9 points more of the valence edge, in one made the lowest empty state another band's, and moved the d states' centre up by up to 0.4 eV and the anion's p down by up to 0.6 in the five where those were compared, while another choice of orbitals often changes a share by 10 to 60% of itself."}, "notes": ["Our DFT code projects the states on free atoms' orbitals, made orthogonal by Löwdin's method, and our own script averages over energy, so counts and shares are approximate.", "A shell's centre is the mean energy of the middle 80% of its filled states, over all its element's atoms, and its marks are the means around their 10% and 90% points. Its count includes its share of the bonds, so a formally empty shell has one too.", "What a shell has below the lowest energy that is counted, as in the 2s bands of N, O and F, is left out, so its count can be short.", "Energies are from the Fermi level, and states are counted down to −12 eV. A shell may have gaps between its marks, so its centre is a mean and needn't be a level. Weight in a distant band can pull a mark far out, and the centre too.", "The U lowers the filled states of the shell that it acts on and raises the empty ones, so these figures depend on its size.", "Densities of states are of both spins, and are converged to about 5%, except beside narrow peaks and in dips. Those at the Fermi level are averaged over about 0.1 eV, so beside a steep edge they take in its tail.", "The rest of the states lies in shells that aren't named, such as most elements' outer s, or in no orbital, as between the atoms. Most metals' empty p shells aren't projected on, so their neighbours' counts and shares take in part of that weight.", "These states are calculated without spin–orbit coupling, which would split Pt 5d.", "The remaining notes are on the crystal's structure and ground state.", "r²SCAN+U can choose the wrong magnetic order, or give one to a crystal that really has none.", "With a U, an order of the d orbitals can distort a crystal far more than it really does."], "caution": "The crystal's structure or ground state is in some doubt; see the notes after the results.", "structure": {"cell": {"a": 5.085, "b": 8.504, "c": 8.499, "beta": 92.91}, "sites": [["Cu", "4a", 0, 0, 0], ["Pt", "4e", 0, 0.3314, 0.25], ["Cr", "4e", 0, 0.6675, 0.25], ["O", "8f", 0.1337, 0.4946, 0.6271], ["O", "8f", 0.1595, 0.1783, 0.6284], ["O", "8f", 0.1758, 0.1699, 0.1267]], "relaxed_in": "r²SCAN+U (U = 3 eV on Cu and 1 eV on Cr)", "starting_structure": "a calculated one from the Alexandria database"}, "values": {"filled_shells": {"Cu 3d": {"electrons_per_atom": 9.1, "centre_eV": -4.04, "lower_mark_eV": -6.2, "upper_mark_eV": -2.0}, "Pt 5d": {"electrons_per_atom": 7.3, "centre_eV": -4.78, "lower_mark_eV": -7.3, "upper_mark_eV": -0.9}, "Cr 3d": {"electrons_per_atom": 3.9, "centre_eV": -3.51, "lower_mark_eV": -6.6, "upper_mark_eV": -0.7}, "O 2p": {"electrons_per_atom": 4.8, "centre_eV": -3.8, "lower_mark_eV": -6.9, "upper_mark_eV": -1.0}}, "states_at_the_fermi_level_per_eV_per_atom": 0.44, "mean_states_per_eV_per_atom_in_ranges_from_the_fermi_level": {"−1.5 to 0 eV": 0.55, "−0.3 to 0 eV": 0.35, "0 to 0.3 eV": 0.43, "0 to 1.5 eV": 0.27}, "shares_at_the_fermi_level_percent": {"O 2p": 55, "Cr 3d": 20, "Pt 5d": 13, "Cu 3d": 8, "the rest": 5}, "states_at_the_fermi_level_per_eV_per_atom_of_its_element": {"Cu 3d": 0.3, "Pt 5d": 0.49, "Cr 3d": 0.78, "O 2p": 0.36}}, "ground_state": {"method": "r²SCAN+U", "program": "our DFT code", "energy_above_hull_meV_per_atom": 175, "magnetic_order": "ferrimagnetic"}, "notes_on_the_results": {"notes": ["Within 1.5 eV of the Fermi level the density of states, per eV and atom and averaged over about 0.1 eV, is highest (0.75) at −0.85 eV. Within 1.5 eV of the Fermi level it is lowest (0.027) at +0.90 eV.", "The remaining notes are on the crystal's structure and ground state.", "The crystal's relaxation began in space group P-31c with 18 atoms in the primitive cell, and didn't keep that symmetry.", "The electrons with a U may settle in several states, and this is the lowest that a search found in this cell.", "The crystal comes out as a metal with its U, which suits insulators: a U favours moments, and an order of charges or orbitals that would open a gap can be missed."]}, "run_times": {"this_property": ["Our DFT code, r²SCAN+U single point with density of states (18 atoms, 320 k-points, 1,800-point k-mesh for the density of states, spin-polarised): 3.8 min on 16 vCPUs (Intel Xeon)."]}}